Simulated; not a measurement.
{"formula": "Bi2Cu2O2SeS", "space_group": "P4mm", "property": "Seebeck coefficient against doping and temperature", "of": {"carriers": "holes"}, "method": {"name": "Boltzmann equation at a constant relaxation time, on HSE06's bands with spin–orbit coupling, as our own script fitted them to its levels and r²SCAN's", "program": "The DFT code and BoltzTraP2 26.3.1", "known_error": "In our tests on 16 doped crystals with gaps under 1 eV in r²SCAN, it missed 66 measured coefficients by 20 μV/K in the median, and nine in ten by under 70. Our checks add no k-points between the lines that a note describes, so a value can occasionally be off by several times what they show, above all where many bands cross near an edge, as in a supercell."}, "notes": ["Each mass is that of one parabolic band with as many holes and the same conductivity or Seebeck coefficient. Those are of the holes alone, and count the undoped crystal's own among them.", "The values without an axis are for grains of all orientations side by side.", "While one sign of carrier conducts, the coefficient depends on how the relaxation time changes with energy, and not on its length. The second set of values has scattering in proportion to the density of states, which in doped crystals missed measurements by more, nearly always falling short, and sometimes had the wrong sign.", "Doping only moves the Fermi level in the static crystal's bands, which is crude at 10²¹ per cm³. Phonon drag and polarons are left out, and whether the crystal can be so doped or so heated isn't calculated.", "The remaining notes are on the crystal's structure and ground state.", "The ground state's two gaps alone don't show whether spin–orbit coupling has inverted the bands.", "r²SCAN puts Cu's and Ag's filled d levels too high, so such a compound's gap is typically 0.6 to 1.1 eV too narrow, and can close.", "With spin–orbit coupling a gap in r²SCAN is usually too narrow, unless the bands are inverted, so it needn't be nearer the real one than the gap without."], "caution": "Some of these results are doubtful; see the notes after them.", "values": {"net_doping_per_cm3": [1e+18, 1e+19, 1e+20, 1e+21], "seebeck_coefficient_microvolt_per_K": {"300 K": [583, 387, 211, 99], "600 K": [714, 520, 326, 154], "900 K": [14, 545, 379, 192]}, "seebeck_coefficient_with_scattering_by_density_of_states_microvolt_per_K": {"300 K": [496, 300, 115, 14], "600 K": [563, 420, 228, 89], "900 K": [-456, 172, 306, 150]}, "seebeck_coefficient_by_axis_microvolt_per_K": {"a": {"300 K": [584, 388, 212, 100], "600 K": [717, 522, 329, 157], "900 K": [14, 549, 384, 196]}, "c": {"300 K": [578, 382, 206, 90], "600 K": [693, 499, 305, 123], "900 K": [21, 510, 342, 146]}}, "conductivity_over_relaxation_time_1e18_per_ohm_m_s": {"300 K": [0.036, 0.36, 3.3, 23], "600 K": [0.024, 0.24, 2.3, 19], "900 K": [0.059, 0.2, 1.9, 17]}, "conductivity_over_relaxation_time_by_axis_1e18_per_ohm_m_s": {"a": {"300 K": [0.047, 0.47, 4.4, 30], "600 K": [0.032, 0.32, 3.1, 26], "900 K": [0.08, 0.27, 2.5, 23]}, "c": {"300 K": [0.014, 0.14, 1.2, 8.3], "600 K": [0.0084, 0.083, 0.8, 6.1], "900 K": [0.018, 0.06, 0.57, 4.6]}}, "undoped_seebeck_coefficient_microvolt_per_K": {"600 K": -363, "900 K": -283}, "undoped_seebeck_coefficient_with_scattering_by_density_of_states_microvolt_per_K": {"600 K": -668, "900 K": -446}, "undoped_seebeck_coefficient_by_axis_microvolt_per_K": {"a": {"600 K": -363, "900 K": -286}, "c": {"600 K": -363, "900 K": -255}}, "undoped_conductivity_over_relaxation_time_1e18_per_ohm_m_s": {"600 K": 0.0026, "900 K": 0.072}, "undoped_conductivity_over_relaxation_time_by_axis_1e18_per_ohm_m_s": {"a": {"600 K": 0.0033, "900 K": 0.098}, "c": {"600 K": 0.001, "900 K": 0.022}}, "undoped_carriers_of_each_sign_per_cm3": {"600 K": 2.5e+16, "900 K": 8e+17}, "fermi_level_below_the_valence_band_top_eV": {"300 K": [-0.11, -0.05, 0.02, 0.12], "600 K": [-0.29, -0.18, -0.05, 0.09], "900 K": [-0.48, -0.33, -0.15, 0.05]}, "conductivity_mass_in_electron_masses": {"300 K": [0.78, 0.79, 0.85, 1.2], "600 K": [1.2, 1.2, 1.2, 1.5], "900 K": [1.5, 1.5, 1.5, 1.7]}, "seebeck_mass_in_electron_masses": {"300 K": [2.0, 2.0, 2.3, 3.6], "600 K": [2.8, 2.8, 2.9, 3.2], "900 K": [2.9, 3.0, 3.0, 3.0]}, "highest_power_factor_over_relaxation_time_1e10_W_per_m_K2_s": {"300 K": 23, "600 K": 45, "900 K": 62}, "doping_at_that_power_factor_per_cm3": {"300 K": 7e+20, "600 K": 9e+20, "900 K": 1e+21}, "seebeck_coefficient_at_that_power_factor_microvolt_per_K": {"300 K": 113, "600 K": 164, "900 K": 192}, "gap_of_these_bands_eV": 0.82}, "structure": {"cell": {"a": 3.891, "c": 8.831}, "sites": [["Bi", "1a", 0, 0, 0], ["Bi", "1b", 0.5, 0.5, 0.2859], ["Cu", "2c", 0.5, 0, 0.6604], ["O", "2c", 0.5, 0, 0.1394], ["Se", "1a", 0, 0, 0.4735], ["S", "1b", 0.5, 0.5, 0.8097]], "relaxed_in": "r²SCAN", "starting_structure": "a calculated one from the Open Quantum Materials Database"}, "ground_state": {"method": "r²SCAN", "program": "dft", "energy_above_hull_meV_per_atom": 0, "magnetic_order": "none"}, "notes_on_the_results": {"notes": ["The bands are r²SCAN's, corrected by a fit to HSE06's own levels at 41 k-points. Near the edges the fit misses a point that is left out of it by about 5 meV, on average.", "The bands have a gap of 0.82 eV, against a gap of 0.32 eV in r²SCAN with spin–orbit coupling. HSE06 was made self-consistent on a thin k-mesh, which can widen a narrow gap by about 0.05 eV.", "Within 0.3 eV of their top, the valence bands have maxima at a point near k = (0.17, 0.17, 0) (4 valleys, in one spin–orbit branch), at a point near k = (0.18, 0.17, 0) (4 valleys, in one spin–orbit branch, 0.09 eV lower), at Z (one valley, 0.09 eV lower), at a point near k = (0.22, 0, 0.5) (4 valleys, in one spin–orbit branch, 0.12 eV lower) and further off at other points. Here k is in the reciprocal axes of the conventional cell. Valleys with a barrier of under 15 meV between them count as one. Where the coupling parts the spins, a valley that is named for a point may lie beside it. Where two bands cross, the interpolation can make the crossing look like a valley.", "The sums count the calculated bands' states within 1.2 eV of the band edges, with BoltzTraP2's limit on the Fermi function's argument (fd._FD_XMAX) set to 60. For the second set, our script finds the mean squared velocity at each energy in bins of 0.005 meV, on up to eight randomly shifted k-meshes.", "BoltzTraP2 interpolated the bands from 700 k-points that symmetry leaves distinct, and misses further points near the edges by about 1 meV. The crystal's lattice planes lie up to 8.8 Å apart, so each k-point near a band edge was put on a line of 12 across the zone, at right angles to those planes. As a check, the sums were repeated with lines of half as many, and with a Fourier series that is smoother from one line to the next, each time with other random shifts. That changes the given tables of Seebeck coefficients and conductivities by 1% or less, with a coefficient's size taken as at least 86 μV/K and at most 500.", "The undoped crystal's own electrons and holes change the coefficient by 10 μV/K or more up to 10¹⁹ per cm³ at 900 K, and the second set's often at heavier doping and lower temperature too. Those values hang on the gap, and on giving electrons and holes the same relaxation time.", "The undoped values hang on the gap, and the coefficient above all on the assumption that electrons and holes have the same relaxation time. At 600 K they hold only for a perfect crystal, since a real one's defects can outnumber so few carriers. At 300 K so few carriers cross the gap that they aren't given.", "The highest power factor is sought among the dopings of 10¹⁷ to 10²¹ per cm³ that give the coefficient the carriers' own sign, and leave the Fermi level within 0.5 eV of the gap. At 900 K it is still rising at one of those limits."]}, "run_times": {"this_property": ["r²SCAN+SOC single point with band energies, 5 runs (8 atoms, 128 k-points): from 15 s (bands at 35 k-points) to 30 s (bands at 139 k-points) on 16 vCPUs (AMD EPYC), summing to 1.7 min.", "r²SCAN+SOC single point with band energies, 3 runs (8 atoms, 128 k-points): from 23 s (bands at 4 k-points) to 32 s (bands at 10 k-points) on 4 vCPUs (AMD EPYC), summing to 81 s.", "Gaussian-process model of a hybrid's correction to the bands, 3 runs: 2 s each on 4 vCPUs, summing to 6 s.", "HSE06+SOC single point with band energies, 2 runs (8 atoms, 36 k-points, light settings): 72 s (bands at 13 k-points) and 92 s (bands at 18 k-points) on 16 vCPUs (AMD EPYC).", "r²SCAN+SOC single point with band energies, 3 runs (8 atoms, 128 k-points): from 30 s (bands at 128 k-points) to 38 s (bands at 129 k-points) on 16 vCPUs (Intel Xeon), summing to 1.7 min.", "BoltzTraP2, band interpolation and Boltzmann transport, 3 runs (8 atoms, 12 bands): from 14 s (700 irreducible k-points) to 15 s (544 irreducible k-points) on 4 vCPUs (AMD EPYC), summing to 43 s.", "BoltzTraP2, band interpolation and search for valleys (8 atoms, 12 bands, 321 irreducible k-points): 5 s on 4 vCPUs (AMD EPYC).", "Together these used 1.8 vCPU-hours."]}}